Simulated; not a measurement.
{"formula": "Sr(BH4)2", "space_group": "Pbcn", "property": "infrared spectrum", "method": {"name": "r²SCAN, from the harmonic vibrations at Γ and the Born charges", "program": "dft", "known_error": "In our tests of r²SCAN on 200 measured infrared and Raman lines of 41 crystals, half of the frequencies were within 1.6% and nine in ten within 7%, soft ones worst, but no intensity was compared with a measurement."}, "notes": ["By symmetry, the optical modes are 16Ag + 17B1g + 16B2g + 17B3g, seen in Raman spectra alone; 16B1u + 15B2u + 16B3u, seen in infrared spectra alone; and 16Au, seen in neither.", "Only a few kinds of bond are examined in naming a mode's motion, so it may also stretch others.", "The lines are at their harmonic, transverse frequencies. Stability away from Γ wasn't calculated. Intensities are areas, averaged over directions and for a mole of the formula as it's written. A relative one has the largest as 100, and is null where symmetry forbids the line. Brackets give the direction of the field that is absorbed. Only the main shares of the kinetic energy are given.", "The remaining notes are on the crystal's structure and ground state.", "The gap in r²SCAN is typically 20 to 30% too narrow, by our tests."], "caution": "Some of these results are doubtful; see the notes after them.", "values": {"infrared_active_lines": 47, "strongest_line_cm-1": 2391, "its_intensity_km_per_mol": 649, "total_intensity_km_per_mol": 3565, "highest_polar_longitudinal_frequency_cm-1": 2450, "lines": [{"frequency_cm-1": 41, "symmetry": "B3g", "relative_intensity": null, "raman_active": true, "kinetic_energy": "Sr 60%, B 29%"}, {"frequency_cm-1": 72, "symmetry": "Ag", "relative_intensity": null, "raman_active": true, "kinetic_energy": "Sr 95%"}, {"frequency_cm-1": 75, "symmetry": "B1g", "relative_intensity": null, "raman_active": true, "kinetic_energy": "Sr 94%"}, {"frequency_cm-1": 77, "symmetry": "B3u (∥ a)", "relative_intensity": 0, "raman_active": false, "kinetic_energy": "Sr 84%"}, {"frequency_cm-1": 94, "symmetry": "B1g", "relative_intensity": null, "raman_active": true, "kinetic_energy": "Sr 83%"}, {"frequency_cm-1": 101, "symmetry": "Au", "relative_intensity": null, "raman_active": false, "kinetic_energy": "Sr 84%"}, {"frequency_cm-1": 101, "symmetry": "B1u (∥ c)", "relative_intensity": 0, "raman_active": false, "kinetic_energy": "Sr 72%"}, {"frequency_cm-1": 102, "symmetry": "B2g", "relative_intensity": null, "raman_active": true, "kinetic_energy": "Sr 93%"}, {"frequency_cm-1": 107, "symmetry": "B3g", "relative_intensity": null, "raman_active": true, "kinetic_energy": "Sr 35%, B 34%, H 30%"}, {"frequency_cm-1": 107, "symmetry": "Ag", "relative_intensity": null, "raman_active": true, "kinetic_energy": "B 64%, H 36%", "motion": "shifts BH₄ groups"}, {"frequency_cm-1": 109, "symmetry": "B3g", "relative_intensity": null, "raman_active": true, "kinetic_energy": "Sr 46%, B 30%, H 24%"}, {"frequency_cm-1": 111, "symmetry": "B2u (∥ b)", "relative_intensity": 19, "raman_active": false, "kinetic_energy": "H 43%, B 41%, Sr 16%"}, {"frequency_cm-1": 114, "symmetry": "B3u (∥ a)", "relative_intensity": 7, "raman_active": false, "kinetic_energy": "B 59%, H 23%, Sr 19%", "motion": "shifts BH₄ groups"}, {"frequency_cm-1": 118, "symmetry": "B1u (∥ c)", "relative_intensity": 9, "raman_active": false, "kinetic_energy": "B 55%, H 26%, Sr 19%", "motion": "shifts BH₄ groups"}, {"frequency_cm-1": 142, "symmetry": "B1g", "relative_intensity": null, "raman_active": true, "kinetic_energy": "B 67%, H 27%", "motion": "shifts BH₄ groups"}, {"frequency_cm-1": 150, "symmetry": "Au", "relative_intensity": null, "raman_active": false, "kinetic_energy": "B 60%, H 30%", "motion": "shifts BH₄ groups"}, {"frequency_cm-1": 151, "symmetry": "B2g", "relative_intensity": null, "raman_active": true, "kinetic_energy": "H 55%, B 44%", "motion": "shifts BH₄ groups"}, {"frequency_cm-1": 159, "symmetry": "B1u (∥ c)", "relative_intensity": 2, "raman_active": false, "kinetic_energy": "H 49%, B 35%, Sr 15%"}, {"frequency_cm-1": 169, "symmetry": "B3g", "relative_intensity": null, "raman_active": true, "kinetic_energy": "Sr 46%, B 31%, H 23%"}, {"frequency_cm-1": 170, "symmetry": "B3u (∥ a)", "relative_intensity": 2, "raman_active": false, "kinetic_energy": "H 85%", "motion": "turns BH₄ groups"}, {"frequency_cm-1": 184, "symmetry": "B1g", "relative_intensity": null, "raman_active": true, "kinetic_energy": "H 72%, B 21%", "motion": "turns BH₄ groups"}, {"frequency_cm-1": 196, "symmetry": "Ag", "relative_intensity": null, "raman_active": true, "kinetic_energy": "B 57%, H 41%", "motion": "shifts BH₄ groups"}, {"frequency_cm-1": 210, "symmetry": "B2u (∥ b)", "relative_intensity": 3, "raman_active": false, "kinetic_energy": "B 66%, H 34%", "motion": "shifts BH₄ groups"}, {"frequency_cm-1": 212, "symmetry": "Au", "relative_intensity": null, "raman_active": false, "kinetic_energy": "H 68%, B 30%", "motion": "turns BH₄ groups"}, {"frequency_cm-1": 220, "symmetry": "B2g", "relative_intensity": null, "raman_active": true, "kinetic_energy": "H 57%, B 40%"}, {"frequency_cm-1": 227, "symmetry": "B1u (∥ c)", "relative_intensity": 14, "raman_active": false, "kinetic_energy": "H 50%, B 43%", "motion": "shifts BH₄ groups"}, {"frequency_cm-1": 230, "symmetry": "B1g", "relative_intensity": null, "raman_active": true, "kinetic_energy": "B 68%, H 30%", "motion": "shifts BH₄ groups"}, {"frequency_cm-1": 235, "symmetry": "B3u (∥ a)", "relative_intensity": 3, "raman_active": false, "kinetic_energy": "B 70%, H 28%", "motion": "shifts BH₄ groups"}, {"frequency_cm-1": 237, "symmetry": "Ag", "relative_intensity": null, "raman_active": true, "kinetic_energy": "B 57%, H 43%", "motion": "shifts BH₄ groups"}, {"frequency_cm-1": 244, "symmetry": "B2g", "relative_intensity": null, "raman_active": true, "kinetic_energy": "B 73%, H 26%", "motion": "shifts BH₄ groups"}, {"frequency_cm-1": 246, "symmetry": "B2u (∥ b)", "relative_intensity": 10, "raman_active": false, "kinetic_energy": "H 65%, B 28%", "motion": "turns BH₄ groups"}, {"frequency_cm-1": 256, "symmetry": "B3g", "relative_intensity": null, "raman_active": true, "kinetic_energy": "B 48%, H 47%", "motion": "shifts BH₄ groups"}, {"frequency_cm-1": 262, "symmetry": "Au", "relative_intensity": null, "raman_active": false, "kinetic_energy": "B 71%, H 27%", "motion": "shifts BH₄ groups"}, {"frequency_cm-1": 273, "symmetry": "B3u (∥ a)", "relative_intensity": 23, "raman_active": false, "kinetic_energy": "B 58%, H 31%", "motion": "shifts BH₄ groups"}, {"frequency_cm-1": 288, "symmetry": "B1u (∥ c)", "relative_intensity": 20, "raman_active": false, "kinetic_energy": "B 53%, H 39%", "motion": "shifts BH₄ groups"}, {"frequency_cm-1": 291, "symmetry": "Au", "relative_intensity": null, "raman_active": false, "kinetic_energy": "B 50%, H 50%", "motion": "shifts BH₄ groups"}, {"frequency_cm-1": 315, "symmetry": "B3g", "relative_intensity": null, "raman_active": true, "kinetic_energy": "H 47%, B 46%", "motion": "shifts BH₄ groups"}, {"frequency_cm-1": 319, "symmetry": "B1g", "relative_intensity": null, "raman_active": true, "kinetic_energy": "B 55%, H 40%", "motion": "shifts BH₄ groups"}, {"frequency_cm-1": 328, "symmetry": "Ag", "relative_intensity": null, "raman_active": true, "kinetic_energy": "H 63%, B 35%"}, {"frequency_cm-1": 328, "symmetry": "B2u (∥ b)", "relative_intensity": 4, "raman_active": false, "kinetic_energy": "B 70%, H 30%", "motion": "shifts BH₄ groups"}, {"frequency_cm-1": 355, "symmetry": "B2g", "relative_intensity": null, "raman_active": true, "kinetic_energy": "B 58%, H 41%", "motion": "shifts BH₄ groups"}, {"frequency_cm-1": 391, "symmetry": "B3u (∥ a)", "relative_intensity": 0, "raman_active": false, "kinetic_energy": "H 97%", "motion": "turns BH₄ groups"}, {"frequency_cm-1": 392, "symmetry": "B1u (∥ c)", "relative_intensity": 0, "raman_active": false, "kinetic_energy": "H 94%", "motion": "turns BH₄ groups"}, {"frequency_cm-1": 400, "symmetry": "B2u (∥ b)", "relative_intensity": 0, "raman_active": false, "kinetic_energy": "H 98%", "motion": "turns BH₄ groups"}, {"frequency_cm-1": 407, "symmetry": "Au", "relative_intensity": null, "raman_active": false, "kinetic_energy": "H 98%", "motion": "turns BH₄ groups"}, {"frequency_cm-1": 418, "symmetry": "B1g", "relative_intensity": null, "raman_active": true, "kinetic_energy": "H 95%", "motion": "turns BH₄ groups"}, {"frequency_cm-1": 422, "symmetry": "B3g", "relative_intensity": null, "raman_active": true, "kinetic_energy": "H 97%", "motion": "turns BH₄ groups"}, {"frequency_cm-1": 437, "symmetry": "B2g", "relative_intensity": null, "raman_active": true, "kinetic_energy": "H 91%", "motion": "turns BH₄ groups"}, {"frequency_cm-1": 442, "symmetry": "Ag", "relative_intensity": null, "raman_active": true, "kinetic_energy": "H 94%", "motion": "turns BH₄ groups"}, {"frequency_cm-1": 472, "symmetry": "B1u (∥ c)", "relative_intensity": 0, "raman_active": false, "kinetic_energy": "H 98%", "motion": "turns BH₄ groups"}, {"frequency_cm-1": 482, "symmetry": "B1g", "relative_intensity": null, "raman_active": true, "kinetic_energy": "H 96%", "motion": "turns BH₄ groups"}, {"frequency_cm-1": 486, "symmetry": "B2g", "relative_intensity": null, "raman_active": true, "kinetic_energy": "H 96%", "motion": "turns BH₄ groups"}, {"frequency_cm-1": 488, "symmetry": "B2u (∥ b)", "relative_intensity": 1, "raman_active": false, "kinetic_energy": "H 98%", "motion": "turns BH₄ groups"}, {"frequency_cm-1": 498, "symmetry": "B3u (∥ a)", "relative_intensity": 1, "raman_active": false, "kinetic_energy": "H 96%", "motion": "turns BH₄ groups"}, {"frequency_cm-1": 503, "symmetry": "B3g", "relative_intensity": null, "raman_active": true, "kinetic_energy": "H 96%", "motion": "turns BH₄ groups"}, {"frequency_cm-1": 508, "symmetry": "Au", "relative_intensity": null, "raman_active": false, "kinetic_energy": "H 96%", "motion": "turns BH₄ groups"}, {"frequency_cm-1": 515, "symmetry": "Ag", "relative_intensity": null, "raman_active": true, "kinetic_energy": "H 97%", "motion": "turns BH₄ groups"}, {"frequency_cm-1": 1074, "symmetry": "B1u (∥ c)", "relative_intensity": 8, "raman_active": false, "kinetic_energy": "H 84%, B 16%", "motion": "bends BH₄ groups"}, {"frequency_cm-1": 1079, "symmetry": "B3u (∥ a)", "relative_intensity": 0, "raman_active": false, "kinetic_energy": "H 84%, B 16%", "motion": "bends BH₄ groups"}, {"frequency_cm-1": 1082, "symmetry": "Au", "relative_intensity": null, "raman_active": false, "kinetic_energy": "H 84%, B 16%", "motion": "bends BH₄ groups"}, {"frequency_cm-1": 1083, "symmetry": "B2u (∥ b)", "relative_intensity": 2, "raman_active": false, "kinetic_energy": "H 85%", "motion": "bends BH₄ groups"}, {"frequency_cm-1": 1083, "symmetry": "B3g", "relative_intensity": null, "raman_active": true, "kinetic_energy": "H 84%, B 16%", "motion": "bends BH₄ groups"}, {"frequency_cm-1": 1083, "symmetry": "Ag", "relative_intensity": null, "raman_active": true, "kinetic_energy": "H 85%, B 15%", "motion": "bends BH₄ groups"}, {"frequency_cm-1": 1084, "symmetry": "B1g", "relative_intensity": null, "raman_active": true, "kinetic_energy": "H 85%, B 15%", "motion": "bends BH₄ groups"}, {"frequency_cm-1": 1087, "symmetry": "B2g", "relative_intensity": null, "raman_active": true, "kinetic_energy": "H 85%", "motion": "bends BH₄ groups"}, {"frequency_cm-1": 1113, "symmetry": "B3u (∥ a)", "relative_intensity": 8, "raman_active": false, "kinetic_energy": "H 85%, B 15%", "motion": "bends BH₄ groups"}, {"frequency_cm-1": 1114, "symmetry": "B1u (∥ c)", "relative_intensity": 0, "raman_active": false, "kinetic_energy": "H 85%, B 15%", "motion": "bends BH₄ groups"}, {"frequency_cm-1": 1115, "symmetry": "B3g", "relative_intensity": null, "raman_active": true, "kinetic_energy": "H 85%, B 15%", "motion": "bends BH₄ groups"}, {"frequency_cm-1": 1116, "symmetry": "B1g", "relative_intensity": null, "raman_active": true, "kinetic_energy": "H 86%", "motion": "bends BH₄ groups"}, {"frequency_cm-1": 1116, "symmetry": "Ag", "relative_intensity": null, "raman_active": true, "kinetic_energy": "H 85%", "motion": "bends BH₄ groups"}, {"frequency_cm-1": 1117, "symmetry": "Au", "relative_intensity": null, "raman_active": false, "kinetic_energy": "H 85%", "motion": "bends BH₄ groups"}, {"frequency_cm-1": 1117, "symmetry": "B2u (∥ b)", "relative_intensity": 12, "raman_active": false, "kinetic_energy": "H 84%, B 16%", "motion": "bends BH₄ groups"}, {"frequency_cm-1": 1124, "symmetry": "B2g", "relative_intensity": null, "raman_active": true, "kinetic_energy": "H 87%", "motion": "bends BH₄ groups"}, {"frequency_cm-1": 1193, "symmetry": "B3u (∥ a)", "relative_intensity": 14, "raman_active": false, "kinetic_energy": "H 87%", "motion": "bends BH₄ groups"}, {"frequency_cm-1": 1194, "symmetry": "Ag", "relative_intensity": null, "raman_active": true, "kinetic_energy": "H 87%", "motion": "bends BH₄ groups"}, {"frequency_cm-1": 1195, "symmetry": "B1u (∥ c)", "relative_intensity": 23, "raman_active": false, "kinetic_energy": "H 86%", "motion": "bends BH₄ groups"}, {"frequency_cm-1": 1196, "symmetry": "Au", "relative_intensity": null, "raman_active": false, "kinetic_energy": "H 87%", "motion": "bends BH₄ groups"}, {"frequency_cm-1": 1196, "symmetry": "B3g", "relative_intensity": null, "raman_active": true, "kinetic_energy": "H 87%", "motion": "bends BH₄ groups"}, {"frequency_cm-1": 1199, "symmetry": "B2u (∥ b)", "relative_intensity": 2, "raman_active": false, "kinetic_energy": "H 88%", "motion": "bends BH₄ groups"}, {"frequency_cm-1": 1199, "symmetry": "B1g", "relative_intensity": null, "raman_active": true, "kinetic_energy": "H 87%", "motion": "bends BH₄ groups"}, {"frequency_cm-1": 1200, "symmetry": "B2g", "relative_intensity": null, "raman_active": true, "kinetic_energy": "H 88%", "motion": "bends BH₄ groups"}, {"frequency_cm-1": 1275, "symmetry": "B3u (∥ a)", "relative_intensity": 0, "raman_active": false, "kinetic_energy": "H 98%", "motion": "bends BH₄ groups"}, {"frequency_cm-1": 1278, "symmetry": "Au", "relative_intensity": null, "raman_active": false, "kinetic_energy": "H 98%", "motion": "bends BH₄ groups"}, {"frequency_cm-1": 1279, "symmetry": "B3g", "relative_intensity": null, "raman_active": true, "kinetic_energy": "H 98%", "motion": "bends BH₄ groups"}, {"frequency_cm-1": 1281, "symmetry": "Ag", "relative_intensity": null, "raman_active": true, "kinetic_energy": "H 98%", "motion": "bends BH₄ groups"}, {"frequency_cm-1": 1281, "symmetry": "B1u (∥ c)", "relative_intensity": 2, "raman_active": false, "kinetic_energy": "H 99%", "motion": "bends BH₄ groups"}, {"frequency_cm-1": 1283, "symmetry": "B1g", "relative_intensity": null, "raman_active": true, "kinetic_energy": "H 99%", "motion": "bends BH₄ groups"}, {"frequency_cm-1": 1284, "symmetry": "B2u (∥ b)", "relative_intensity": 0, "raman_active": false, "kinetic_energy": "H 99%", "motion": "bends BH₄ groups"}, {"frequency_cm-1": 1284, "symmetry": "B2g", "relative_intensity": null, "raman_active": true, "kinetic_energy": "H 98%", "motion": "bends BH₄ groups"}, {"frequency_cm-1": 1297, "symmetry": "B1u (∥ c)", "relative_intensity": 3, "raman_active": false, "kinetic_energy": "H 99%", "motion": "bends BH₄ groups"}, {"frequency_cm-1": 1299, "symmetry": "B3u (∥ a)", "relative_intensity": 2, "raman_active": false, "kinetic_energy": "H 99%", "motion": "bends BH₄ groups"}, {"frequency_cm-1": 1300, "symmetry": "B1g", "relative_intensity": null, "raman_active": true, "kinetic_energy": "H 99%", "motion": "bends BH₄ groups"}, {"frequency_cm-1": 1302, "symmetry": "B3g", "relative_intensity": null, "raman_active": true, "kinetic_energy": "H 100%", "motion": "bends BH₄ groups"}, {"frequency_cm-1": 1303, "symmetry": "Au", "relative_intensity": null, "raman_active": false, "kinetic_energy": "H 99%", "motion": "bends BH₄ groups"}, {"frequency_cm-1": 1303, "symmetry": "Ag", "relative_intensity": null, "raman_active": true, "kinetic_energy": "H 99%", "motion": "bends BH₄ groups"}, {"frequency_cm-1": 1304, "symmetry": "B2u (∥ b)", "relative_intensity": 6, "raman_active": false, "kinetic_energy": "H 99%", "motion": "bends BH₄ groups"}, {"frequency_cm-1": 1306, "symmetry": "B2g", "relative_intensity": null, "raman_active": true, "kinetic_energy": "H 99%", "motion": "bends BH₄ groups"}, {"frequency_cm-1": 2362, "symmetry": "B1g", "relative_intensity": null, "raman_active": true, "kinetic_energy": "H 99%", "motion": "stretches B–H symmetrically"}, {"frequency_cm-1": 2363, "symmetry": "Au", "relative_intensity": null, "raman_active": false, "kinetic_energy": "H 100%", "motion": "stretches B–H symmetrically"}, {"frequency_cm-1": 2364, "symmetry": "B2u (∥ b)", "relative_intensity": 1, "raman_active": false, "kinetic_energy": "H 100%", "motion": "stretches B–H symmetrically"}, {"frequency_cm-1": 2365, "symmetry": "B1u (∥ c)", "relative_intensity": 8, "raman_active": false, "kinetic_energy": "H 99%", "motion": "stretches B–H symmetrically"}, {"frequency_cm-1": 2365, "symmetry": "B3g", "relative_intensity": null, "raman_active": true, "kinetic_energy": "H 99%", "motion": "stretches B–H symmetrically"}, {"frequency_cm-1": 2366, "symmetry": "B3u (∥ a)", "relative_intensity": 0, "raman_active": false, "kinetic_energy": "H 99%", "motion": "stretches B–H symmetrically"}, {"frequency_cm-1": 2367, "symmetry": "B2g", "relative_intensity": null, "raman_active": true, "kinetic_energy": "H 100%", "motion": "stretches B–H symmetrically"}, {"frequency_cm-1": 2367, "symmetry": "Ag", "relative_intensity": null, "raman_active": true, "kinetic_energy": "H 99%", "motion": "stretches B–H symmetrically"}, {"frequency_cm-1": 2391, "symmetry": "B3u (∥ a)", "relative_intensity": 100, "raman_active": false, "kinetic_energy": "H 91%", "motion": "stretches B–H antisymmetrically"}, {"frequency_cm-1": 2399, "symmetry": "Au", "relative_intensity": null, "raman_active": false, "kinetic_energy": "H 91%", "motion": "stretches B–H antisymmetrically"}, {"frequency_cm-1": 2400, "symmetry": "B1u (∥ c)", "relative_intensity": 77, "raman_active": false, "kinetic_energy": "H 91%", "motion": "stretches B–H antisymmetrically"}, {"frequency_cm-1": 2404, "symmetry": "B2u (∥ b)", "relative_intensity": 37, "raman_active": false, "kinetic_energy": "H 91%", "motion": "stretches B–H antisymmetrically"}, {"frequency_cm-1": 2405, "symmetry": "Ag", "relative_intensity": null, "raman_active": true, "kinetic_energy": "H 91%", "motion": "stretches B–H antisymmetrically"}, {"frequency_cm-1": 2407, "symmetry": "B3g", "relative_intensity": null, "raman_active": true, "kinetic_energy": "H 91%", "motion": "stretches B–H antisymmetrically"}, {"frequency_cm-1": 2410, "symmetry": "B1u (∥ c)", "relative_intensity": 32, "raman_active": false, "kinetic_energy": "H 91%", "motion": "stretches B–H antisymmetrically"}, {"frequency_cm-1": 2411, "symmetry": "B3u (∥ a)", "relative_intensity": 2, "raman_active": false, "kinetic_energy": "H 91%", "motion": "stretches B–H antisymmetrically"}, {"frequency_cm-1": 2414, "symmetry": "B2g", "relative_intensity": null, "raman_active": true, "kinetic_energy": "H 91%", "motion": "stretches B–H antisymmetrically"}, {"frequency_cm-1": 2415, "symmetry": "B1g", "relative_intensity": null, "raman_active": true, "kinetic_energy": "H 91%", "motion": "stretches B–H antisymmetrically"}, {"frequency_cm-1": 2417, "symmetry": "Ag", "relative_intensity": null, "raman_active": true, "kinetic_energy": "H 91%", "motion": "stretches B–H antisymmetrically"}, {"frequency_cm-1": 2423, "symmetry": "B1g", "relative_intensity": null, "raman_active": true, "kinetic_energy": "H 91%", "motion": "stretches B–H antisymmetrically"}, {"frequency_cm-1": 2424, "symmetry": "B3g", "relative_intensity": null, "raman_active": true, "kinetic_energy": "H 91%", "motion": "stretches B–H antisymmetrically"}, {"frequency_cm-1": 2427, "symmetry": "B2u (∥ b)", "relative_intensity": 67, "raman_active": false, "kinetic_energy": "H 90%", "motion": "stretches B–H antisymmetrically"}, {"frequency_cm-1": 2428, "symmetry": "B1u (∥ c)", "relative_intensity": 14, "raman_active": false, "kinetic_energy": "H 90%", "motion": "stretches B–H antisymmetrically"}, {"frequency_cm-1": 2428, "symmetry": "Au", "relative_intensity": null, "raman_active": false, "kinetic_energy": "H 91%", "motion": "stretches B–H antisymmetrically"}, {"frequency_cm-1": 2428, "symmetry": "B3g", "relative_intensity": null, "raman_active": true, "kinetic_energy": "H 90%", "motion": "stretches B–H antisymmetrically"}, {"frequency_cm-1": 2434, "symmetry": "Ag", "relative_intensity": null, "raman_active": true, "kinetic_energy": "H 90%", "motion": "stretches B–H antisymmetrically"}, {"frequency_cm-1": 2435, "symmetry": "B1g", "relative_intensity": null, "raman_active": true, "kinetic_energy": "H 90%", "motion": "stretches B–H antisymmetrically"}, {"frequency_cm-1": 2436, "symmetry": "Au", "relative_intensity": null, "raman_active": false, "kinetic_energy": "H 90%", "motion": "stretches B–H antisymmetrically"}, {"frequency_cm-1": 2436, "symmetry": "B2g", "relative_intensity": null, "raman_active": true, "kinetic_energy": "H 91%", "motion": "stretches B–H antisymmetrically"}, {"frequency_cm-1": 2442, "symmetry": "B3u (∥ a)", "relative_intensity": 7, "raman_active": false, "kinetic_energy": "H 90%", "motion": "stretches B–H antisymmetrically"}, {"frequency_cm-1": 2442, "symmetry": "B2u (∥ b)", "relative_intensity": 4, "raman_active": false, "kinetic_energy": "H 91%", "motion": "stretches B–H antisymmetrically"}, {"frequency_cm-1": 2456, "symmetry": "B2g", "relative_intensity": null, "raman_active": true, "kinetic_energy": "H 90%", "motion": "stretches B–H antisymmetrically"}]}, "structure": {"cell": {"a": 6.759, "b": 8.523, "c": 7.744}, "sites": [["Sr", "4c", 0, 0.1335, 0.25], ["B", "8d", 0.2105, 0.1529, 0.5765], ["H", "8d", 0.0358, 0.1166, 0.5823], ["H", "8d", 0.2068, 0.3934, 0.2072], ["H", "8d", 0.2079, 0.4044, 0.9513], ["H", "8d", 0.2095, 0.2956, 0.5654]], "relaxed_in": "r²SCAN", "starting_structure": "a calculated one from the Materials Cloud three-dimensional crystals database, as copied in the data set Massive Atomic Diversity"}, "ground_state": {"method": "r²SCAN", "program": "dft", "energy_above_hull_meV_per_atom": 0, "magnetic_order": "none"}, "notes_on_the_results": {"notes": ["The Born charges, as means over directions and each element's atoms, are 2.35 for Sr, 0.12 for B and −0.32 for H. A line's dipole needn't follow from the mean Born charges, since their principal values run from −0.64 to −0.10 for H.", "The polar mode at 111 cm⁻¹ is so soft that a small error in the forces would move it far.", "The lowest vibration at Γ, at 41 cm⁻¹, is too near zero to tell whether the crystal would distort."]}, "run_times": {"this_property": ["r²SCAN DFPT Γ-point phonons, permittivity and Born charges with their ground state (44 atoms, 24 k-points, further k-points of its own for the field's response): 36 s on 16 vCPUs (AMD EPYC)."]}}